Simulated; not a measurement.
{"step": "cyclo[CH(SiCl2)CHCHCHCH]* → (Cp)* + SiCl2*", "abbreviations": {"Cp": "cyclopentadienyl, C5H5"}, "face": "C49-TiSi₂(021)", "about": "Part of a network of reactions for the thermal atomic layer deposition of TiSi2 on itself. The slab was cut from the crystal at rev-vdW-DF2's lattice (a = 3.537, b = 13.585, c = 3.572 Å), and is 8.6 Å thick, with its lowest 56% of atoms held and Si outermost. In rev-vdW-DF2 it had the lowest surface energy, by only 0.1%, of 34 endings of 9 low-index faces that aren't polar, each in its smallest cell, at chemical potentials midway between those of the film's equilibria with its two neighbouring solids. In rev-vdW-DF2's tests of this slab with Cl, CO and an adatom, a finer k-mesh than the energies' moved an energy of adsorption by up to 0.010 eV (0.7%), a wider cell (where the site was the same) by 0.01 eV (0.8%), and more held layers by 0.04 eV (3.3%), where the percentages are of those energies' mean size. By rev-vdW-DF2's static energies this ending would take up more Si even at the film's Si-poor limit, so a lone fragment here binds to a face that would probably be partly covered. The solid TiSi2 of a cycle's reactions is the usual form, against which this one's static energy is -0.015 eV an atom in rev-vdW-DF2. The film is taken to be this form of the crystal, though it may grow in another, or be amorphous.", "method": "Plane-wave PAW DFT in our DFT code. rev-vdW-DF2 made the structures and vibrations, from starts that learned potentials proposed, and r²SCAN+rVV10, optB88-vdW and RPBE are single points on those structures. optB88-vdW is close kin to rev-vdW-DF2, so their agreement shows little, and RPBE has no dispersion, so it binds large fragments too weakly. A star marks what is adsorbed. Each fragment is alone in its cell on a clean face, where a film that grows is crowded and rough. Energies are electronic, with no zero-point energy unless they say so. The slab is Ti30Si60, with its lowest 50 atoms held, in a cell of 1.36 nm² by 25 Å, with a dipole correction. Its k-mesh is 2×2 shifted for structures and 3×3 for energies, which are extrapolated from a Gaussian smearing of 0.2 eV. Each energy had a search for lower electronic states. rev-vdW-DF2's also tested for a magnet, and the other methods have spin only where it found one. Wavenumbers are with the slab held still, so by the reduced mass the stretch of a bond to one of its atoms is too low, by up to about half where that atom is much the lighter. Reactants and products are each at their lowest found, and apart, from runs that aren't among those timed here. Atoms count as bonded within 1.22 times the sum of their covalent radii plus 0.1 Å, and hollows of different stacking aren't told apart.", "search": "The learned potential PET-MAD began 18 scans and 40 guesses with the bonds half made, and refined the lowest, which it also tried at 24 other places. Another learned potential climbed from 32 copies of the lowest tops. DFT tried 4 of the lowest paths, and a lower one may exist. Moves between sites and conformers are taken to be faster than the step. One calculator jumped between all these structures, which is the likely cause of any warning on its trajectory's energy.", "known_errors": ["Against 15 barriers of small molecules on Ru, Rh, Ir and NiAl, derived from measurements (three are those of functionals that match molecular beams, one of them RPBE), the mean absolute error was 0.41 eV (46% of the mean size) in rev-vdW-DF2, 0.50 (55%) in r²SCAN+rVV10, 0.35 (39%) in optB88-vdW and 0.16 (18%) in RPBE. On average rev-vdW-DF2 put the 7 from the gas 0.56 eV (77%) too low, the 5 splittings on the surface 0.29 eV (31%) too low and the 3 recombinations 0.28 eV (22%) too high. In rev-vdW-DF2, 29 differences between them of over 0.2 eV (0.87 on average) were 58% off, and 86% had the right sign. So rev-vdW-DF2 missed our pass mark (0.2 eV and 25%, with differences under 50% off and 85% right in sign). RPBE met it. Trends between faces are barely tested. No measured case had a halogen, a precursor or a large ligand, or was on Mo or a silicide.", "A random 162 steps were searched again on PET-MAD alone, about three times as hard and from another seed. In rev-vdW-DF2 its top was over 0.1 eV lower (about 14% of a typical barrier) in 24, and that much higher in 11. Only 10 of the lower ones were converged saddles that lead to the products, and those were at most 0.5 eV lower.", "As a test of the program alone, VASP made r²SCAN+rVV10 single points on the same structures for 1099 steps of smaller fragments without spin. Its barriers differed from our DFT code's by a mean 0.004 eV (0.6% of their mean size), and by at most 0.03."], "outcome": "The top is a saddle that was converged on DFT's forces, with a negative curvature along its mode. DFT relaxations from its two sides gave the structures before and after it. Those could stop at 0.05 eV/Å, so either may be a shelf and no true minimum.", "top_above_the_reactants_eV": {"rev-vdW-DF2": 0.63, "r²SCAN+rVV10": 0.74, "optB88-vdW": 0.61, "RPBE": 0.75, "range": "0.14 eV, 21% of their mean size (0.13 eV without RPBE)"}, "reaction_energy_eV": {"rev-vdW-DF2": 0.05, "r²SCAN+rVV10": -0.04, "optB88-vdW": 0.02, "RPBE": -0.07, "range": "0.12 eV, of values near zero (0.09 eV without RPBE)", "signs": "differ"}, "rates": {"about": "By transition-state theory, at kT/h over the highest in free energy of the top and the two sides, with no tunnelling, diffusion or count of equivalent paths. Where two fragments meet, a constant is per site, and is to be multiplied by both coverages. The adsorbate's atoms vibrate harmonically on a rigid slab, with imaginary modes and those under 50 cm⁻¹ raised to that, which understates the entropy of what is loosely bound.", "°C": [200, 300, 400], "forward": {"rev-vdW-DF2_zero_point_change_to_the_top_eV": -0.04, "rev-vdW-DF2_prefactor_over_the_top_at_300_°C_per_s": "2.9e+13", "log10_rate_constant_per_s": {"rev-vdW-DF2": [7.0, 8.2, 9.1], "r²SCAN+rVV10": [5.9, 7.3, 8.2], "optB88-vdW": [7.3, 8.4, 9.2], "RPBE": [5.8, 7.2, 8.2], "range": [1.5, 1.2, 1.0], "range_without_RPBE": [1.4, 1.1, 1.0]}}, "backward": {"rev-vdW-DF2_zero_point_change_to_the_top_eV": -0.04, "rev-vdW-DF2_prefactor_over_the_top_at_300_°C_per_s": "1.6e+12", "log10_rate_constant_per_s": {"rev-vdW-DF2": [6.4, 7.4, 8.1], "r²SCAN+rVV10": [4.2, 5.6, 6.6], "optB88-vdW": [6.3, 7.3, 8.1], "RPBE": [3.8, 5.3, 6.3], "range": [2.6, 2.1, 1.8], "range_without_RPBE": [2.2, 1.8, 1.5]}}}, "in_rev-vdW-DF2": {"apart": {"cyclo[CH(SiCl2)CHCHCHCH]*": "Si to 1 Si and 1 Ti; C to 1 Si (×2)", "(Cp)*": "C to 1 Si", "SiCl2*": "Si to 2 Si"}, "along_the_path": {"before": {"eV_against_the_top_on_the_structures_mesh": -0.52, "parting_Si2–C4_Å": 1.92, "bonded": "Si to 1 Si and 1 Ti; C to 1 Si (×2)"}, "top": {"eV_against_the_top_on_the_structures_mesh": 0.0, "parting_Si2–C4_Å": 2.38, "bonded": "Si to 1 Si and 1 Ti; C to 1 Si"}, "after": {"eV_against_the_top_on_the_structures_mesh": -0.21, "parting_Si2–C4_Å": 3.33, "bonded": "Si to 1 Si and 1 Ti; C to 1 Si"}}, "at_the_top": {"bonds_to_the_slab_Å": {"Si2–Ti(s)": [2.53], "Si2–Si(s)": [2.86], "C8–Si(s)": [1.99]}, "own_bonds_Å": {"Cl1–Si2": 2.16, "Si2–Cl3": 2.12, "Si2–C4": 2.38, "C4–C6": 1.4, "C6–C8": 1.46, "C8–C10": 1.49, "C4–C12": 1.46, "C10–C12": 1.38}, "bader_charge_e": -0.81, "bader_charges_e": {"Cl1": -0.73, "Si2": 1.25, "Cl3": -0.74, "C4": -0.19, "C6": -0.04, "C8": -0.52, "C10": -0.15, "C12": -0.06}, "work_function_eV": {"clean": 4.95, "with_it": 4.72}, "d_band_centre_of_the_bonded_atoms_when_clean_eV": 1.01, "largest_move_of_a_slab_atom_Å": 0.27, "wavenumbers_cm-1": "172i 39 56 70 116 124 131 136 157 186 214 222 294 407 459 569 611 700 747 787 800 842 876 905 944 977 1003 1043 1076 1205 1262 1335 1385 1466 2969 3054 3121 3132 3135", "structure_Å": "Cl1 0.00 0.00 2.81; Si2 -1.05 -1.36 1.50; Cl3 -0.86 -3.13 2.65; C4 -3.11 -0.74 2.50; H5 -2.45 -1.00 3.33; C6 -4.19 -1.55 2.14; H7 -4.28 -2.62 2.34; C8 -5.24 -0.73 1.54; H9 -6.25 -0.92 1.93; C10 -4.73 0.67 1.63; H11 -5.34 1.54 1.45; C12 -3.46 0.64 2.18; H13 -2.86 1.51 2.42; Ti(s) -1.06 -1.20 -1.02; Si(s) 1.37 -1.08 0.00; Si(s) -5.53 -1.01 -0.40"}}, "run_times": ["a search for a fragment's poses with the learned potential PET-MAD (103 atoms): 932 s on 16 vCPUs (AMD EPYC).", "a search for a step's saddles with the learned potential PET-MAD (103 atoms): 1,699 s on 16 vCPUs (AMD EPYC).", "rev-vdW-DF2 search for a saddle and its ends in our DFT code, with the learned potential PET-MAD choosing the steps, 2 runs (103 atoms): 760 to 843 s each on 16 vCPUs (AMD EPYC).", "rev-vdW-DF2 relaxation of a slab in our DFT code (90 atoms): 52 s on 16 vCPUs (Intel Xeon).", "rev-vdW-DF2 single point on a slab in our DFT code, with a search for lower electronic states, 3 runs (90 to 103 atoms): 31 to 300 s each on 16 vCPUs (AMD EPYC, Intel Xeon).", "r²SCAN+rVV10 single point on a slab in our DFT code, with a search for lower electronic states, 2 runs (90 to 103 atoms): 119 to 141 s each on 16 vCPUs (AMD EPYC).", "optB88-vdW single point on a slab in our DFT code, with a search for lower electronic states, 2 runs (90 to 103 atoms): 33 to 53 s each on 16 vCPUs (AMD EPYC).", "RPBE single point on a slab in our DFT code, with a search for lower electronic states, 2 runs (90 to 103 atoms): 44 to 47 s each on 16 vCPUs (AMD EPYC).", "searches for saddles and their ends with a learned potential, and not DFT (103 atoms): 21 s on one shared H100.", "rev-vdW-DF2 force constants of an adsorbate by finite differences in our DFT code, 3 runs (103 atoms): 407 to 638 s each on 16 vCPUs (AMD EPYC, Intel Xeon)."]}